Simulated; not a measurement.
{"formula": "Ca3Al2Ge3O12", "space_group": "Ia-3d", "property": "effective masses", "method": {"name": "r²SCAN without spin–orbit coupling or phonons, as the bare bands' conductivity masses, averaged over each edge's carriers at 300 K", "program": "The DFT code and BoltzTraP2 26.3.1", "known_error": "We have no test on bands as narrow as its holes', whose masses depend strongly on the functional, and whose real carriers often hop as small polarons, while in our tests the electrons' masses of 12 semiconductors were 8% off HSE06's."}, "notes": ["The distance to the next band is the least at one k-point, among the states within 0.1 eV of the edge.", "The remaining notes are on the crystal's structure and ground state.", "The gap in r²SCAN is typically 20 to 30% too narrow, by our tests."], "structure": {"cell": {"a": 12.116}, "sites": [["Ca", "24c", 0.125, 0, 0.25], ["Al", "16a", 0, 0, 0], ["Ge", "24d", 0.375, 0, 0.25], ["O", "96h", 0.0331, 0.0477, 0.6476]], "relaxed_in": "r²SCAN", "starting_structure": "a calculated one from the Materials Project"}, "values": {"electron_mass_mₑ": 0.39, "electron_density_of_states_mass_mₑ": 0.39, "effective_density_of_conduction_states_at_300_K_per_cm3": 6e+18, "conduction_bottom_at": "Γ", "distance_to_the_next_conduction_band_eV": 1.79, "hole_mass_mₑ": 7.5, "hole_density_of_states_mass_mₑ": 11, "effective_density_of_valence_states_at_300_K_per_cm3": 8.6e+20, "valence_top_at": "Γ", "distance_to_the_next_valence_band_eV": 0.0}, "ground_state": {"method": "r²SCAN", "program": "dft", "energy_above_hull_meV_per_atom": 0, "magnetic_order": "none"}, "notes_on_the_results": {"notes": ["Three bands meet at the valence top, to within 5 meV."]}, "run_times": {"this_property": ["r²SCAN single point with band energies, 7 runs (80 atoms, 3×3×3 k-mesh): from 11 s (bands at 8 k-points) to 3.6 min (bands at 320 k-points) on 16 vCPUs, summing to 10 min.", "BoltzTraP2, band interpolation and Boltzmann transport (80 atoms, 25 bands, 83 irreducible k-points): 8 s on 4 vCPUs (AMD EPYC).", "Together these used 2.7 vCPU-hours."]}}